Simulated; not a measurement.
{"formula": "Ac2MgN2I2", "space_group": "I4/mmm", "property": "one free layer's structure and bands, and the energy to peel it off the crystal", "method": {"name": "r²SCAN+rVV10, with HSE06 for the gap that is marked so", "program": "dft", "known_error": "In our tests its exfoliation energies lay within the wide scatter of measurements for three crystals and 35% under the one measurement for a fourth, the gaps of 11 monolayers were on average a fifth narrower than tunnelling spectra give on a substrate (which itself narrows them), and the ionisation energies of three dichalcogenides were within 0.15 eV of the usual values on a substrate, so that with the narrow gaps their affinities came out 0.4 to 0.6 eV too large, while wide-gap BN's ionisation energy was 1.5 eV too small. Those tests were all without HSE06."}, "notes": ["The layer's other figures leave out spin–orbit coupling.", "The shortest contact between the crystal's layers is I–I.", "The layer was relaxed with about 14 Å of vacuum between its images, keeping its symmetry, and wasn't tested for distortions or unstable vibrations. Its cell is converged to about 0.3% by its stress, with any steps made between relaxations in fixed cells.", "The space group and the ground state are the bulk crystal's, as are the sizes of the errors in the later notes, though their warnings about the method hold for the layer too."], "caution": "Some of these results are doubtful; see the notes after them.", "values": {"exfoliation_energy_meV_per_Å2": 17.0, "exfoliation_energy_meV_per_atom": 44, "layer_band_gap_eV": 1.25, "layer_gap_is_direct": false, "layer_least_direct_gap_eV": 1.79, "layer_valence_top_at": "M", "layer_conduction_bottom_at": "Γ", "layer_band_gap_hse06_eV": 1.82, "layer_band_gap_with_spin_orbit_eV": 1.27, "layer_ionisation_energy_eV": 4.19, "layer_electron_affinity_eV": 2.94, "layer_magnetic_order": "none", "layer_thickness_between_outermost_nuclei_Å": 6.93, "layer_strain_when_freed_percent": -0.3, "layer_spacing_in_the_crystal_Å": 9.75, "shortest_contact_between_layers_Å": 4.18}, "structure": {"free_layer": {"layer_group_in_its_standard_setting": "p4/mmm", "cell": {"a": 4.262, "b": 4.262, "gamma": 90.0}, "columns": ["element", "x", "y", "height_Å"], "atoms": [["Mg", 0.0, 0.0, 0.0], ["Ac", 0.5, 0.5, -1.6], ["Ac", 0.5, 0.5, 1.6], ["N", 0.0, 0.5, 0.0], ["N", 0.5, 0.0, 0.0], ["I", 0.0, 0.0, -3.464], ["I", 0.0, 0.0, 3.464]], "relaxed_in": "r²SCAN+rVV10"}, "bulk_crystal": {"cell": {"a": 4.273, "c": 19.506}, "sites": [["Mg", "2a", 0, 0, 0], ["Ac", "4e", 0, 0, 0.418], ["N", "4c", 0, 0.5, 0], ["I", "4e", 0, 0, 0.1758]], "relaxed_in": "r²SCAN+rVV10", "starting_structure": "a calculated one from the Alexandria database"}}, "ground_state": {"method": "r²SCAN+rVV10", "program": "dft", "energy_above_hull_meV_per_atom": 0, "magnetic_order": "none"}, "notes_on_the_results": {"notes": ["Where the edges lie is less sure than the gap, since other valleys may come close.", "In HSE06, by the DFT code, at the same positions and without spin–orbit coupling, the layer's gap is 1.82 eV, indirect by 0.54 eV. The crystal's gap in HSE06 is 1.42 eV.", "In the DFT code's r²SCAN+rVV10, the layer's gap is 1.27 eV with spin–orbit coupling and 1.25 eV without.", "The remaining notes are on the crystal's structure and ground state.", "At its size, the gap in r²SCAN+rVV10 is typically 20 to 40% too narrow, by our tests, and can be under half the real one."]}, "run_times": {"this_property": ["r²SCAN+rVV10 single point, 5 runs (7 atoms): from 18 s (64 k-points, cell with vacuum) to 64 s (256 k-points) on 4 vCPUs, summing to 2.5 min.", "r²SCAN+rVV10 relaxation in a fixed cell, 3 runs (7 atoms, 64 k-points, cell with vacuum): from 59 s (3 steps) to 82 s (4 steps) on 4 vCPUs, summing to 3.7 min.", "r²SCAN+rVV10 single point with band energies, 4 runs (7 atoms, cell with vacuum): from 26 s (32 k-points, bands at 12 k-points) to 40 s (32 k-points, bands at 42 k-points) on 4 vCPUs (Intel Xeon), summing to 2.2 min.", "HSE06 single point with band energies (7 atoms, 50 k-points, bands at 1 k-point): 26 s on 32 vCPUs (AMD EPYC).", "HSE06 single point with band energies (7 atoms, 147 k-points, bands at 2 k-points): 21 s on 16 vCPUs (AMD EPYC).", "r²SCAN+rVV10+SOC single point with band energies (7 atoms, 25 k-points, bands at 12 k-points, cell with vacuum): 38 s on 16 vCPUs (AMD EPYC).", "Together these used 63 vCPU-minutes."]}}